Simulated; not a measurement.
{"formula": "Cu2SiS3", "space_group": "Cc", "property": "vacancy", "of": {"defect": "S vacancy", "site": ["S", "4a", 0.3716, 0.4158, 0.1168], "charge": 0}, "method": {"name": "r²SCAN supercell, relaxed in a fixed cell", "program": "dft", "known_error": "In 25 pure metals the vacancy's energy was 0.3 eV from the measured one on average and up to 1.1 eV off, and five vacancies other than O's in compounds with a gap were 0.2 to 1.1 eV too low; no alloy or metallic compound was checked, and of magnetic compounds only two oxides, whose O vacancies were 0.3 and 0.9 eV too high."}, "notes": ["It is in a supercell of 60 atoms that repeats every 10.2 Å.", "In the compound the chemical potential of S is at most its element's, and wherever it is lower, the vacancy costs less by as much.", "Only the neutral defect was calculated, though in a crystal with a gap a charged one may cost less.", "An element's sites are numbered in the order in which the structure lists them.", "The remaining notes are on the crystal's structure and ground state.", "r²SCAN puts Cu's and Ag's filled d levels too high, so such a compound's gap is typically 0.6 to 1.1 eV too narrow, and can close."], "structure": {"cell": {"a": 6.308, "b": 11.103, "c": 6.288, "beta": 108.32}, "sites": [["Cu", "4a", 0, 0.0875, 0], ["Cu", "4a", 0, 0.2549, 0.4969], ["Si", "4a", 0.0215, 0.4152, 0.0197], ["S", "4a", 0.3716, 0.4158, 0.1168], ["S", "4a", 0.3821, 0.2387, 0.6171], ["S", "4a", 0.387, 0.0758, 0.1442]], "relaxed_in": "r²SCAN", "starting_structure": "a calculated one from the Materials Project"}, "values": {"formation_energy_with_its_atom_put_in_its_element_eV": 2.37, "the_same_with_no_atom_moved_eV": 3.54, "element_as": "orthorhombic S₈ (space group Fddd)", "change_of_net_moment_muB": 0.0}, "ground_state": {"method": "r²SCAN", "program": "dft", "energy_above_hull_meV_per_atom": 6, "magnetic_order": "none"}, "notes_on_the_results": {"notes": ["Of the sites that DFT relaxed, the cheapest is S1.", "Relaxing moves the nearest atoms: 1 Si by 0.40 Å inwards; 3 Cu by 0.72 to 0.83 Å inwards. The distances that shorten by 0.4 Å or more, to under 3.6 Å, are 1 Cu–Cu from 3.80 to 2.51 Å, 2 Cu–Cu from 3.68 to 2.54 Å, 1 Cu–Si from 3.54 to 2.41 Å, 1 Cu–Si from 3.61 to 2.54 Å, 1 Cu–Si from 3.60 to 2.64 Å, 1 Cu–S from 4.23 to 3.48 Å and 1 more, which may include new bonds.", "The crystal's gap in r²SCAN is 1.62 eV, and the vacancy leaves 2.0 empty states in it, about 1.2 eV above the valence band. Further empty levels lie down to about 0.2 eV under the conduction band, and its filled levels lie in the valence band or near it, so any electrons that it frees lie that low, which doesn't rule out a deep donor.", "A learned potential (PET-OMat) gave DFT its first guesses. It also pushed the atoms around this vacancy to look for other minima, and the lowest that it reached in that way led DFT to a higher form. Also relaxed: S2 from its first guess, 0.13 eV higher (its largest move is Cu's 1.02 Å and its shortest new contact is Cu–Si at 2.44 Å); S1 from a pushed guess, 0.18 eV higher (its largest move is Cu's 0.93 Å and its shortest new contact is Cu–Si at 2.28 Å); S1 from the undistorted crystal, 0.46 eV higher (its largest move is Si's 0.42 Å); S2 from the undistorted crystal, 0.51 eV higher. A further site was relaxed only with that potential, which puts S3 higher, though it can misrank them."]}, "run_times": {"this_property": ["The learned potential PET-OMat, relaxations of a supercell with a vacancy (59 atoms, 3 defect positions): 1.7 min on 16 vCPUs (AMD EPYC).", "r²SCAN relaxation in a fixed cell, 6 runs (6 k-points): from 23 s (59 atoms, 5 steps) to 43 s (59 atoms, 7 steps) on 16 vCPUs (AMD EPYC), summing to 3.4 min.", "r²SCAN single point, 14 runs (59 atoms): from 15 s (6 k-points) to 41 s (6 k-points, spin-polarised) on 16 vCPUs (AMD EPYC), summing to 7.5 min.", "r²SCAN single point, 2 runs (12 atoms): 13 s (30 k-points) and 15 s (90 k-points) on 4 vCPUs (Intel Xeon).", "Together these used 3.4 vCPU-hours.", "Its runs, timed or not, include those on the perfect crystal, but not any shared ones behind its element's energy."]}}